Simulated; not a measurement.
{"layers_of": "PF3", "formula": "PF3", "series": "Only the coverage changes.", "face": "Ir(111)", "about": "Part of a network of reactions for the thermal atomic layer deposition of Ir on itself. The slab was cut from the crystal at rev-vdW-DF2's lattice (a = 3.859 Å), and is 11.1 Å thick, with its lowest 67% of atoms held. In rev-vdW-DF2's tests of this slab with Cl, CO and an adatom, a finer k-mesh than the energies' moved an energy of adsorption by up to 0.02 eV (1.0%), a wider cell (where the site was the same) by 0.05 eV (2.3%), and more held layers by 0.06 eV (2.9%), where the percentages are of those energies' mean size.", "method": "Plane-wave PAW DFT in our DFT code. rev-vdW-DF2 made the structures and vibrations, from starts that learned potentials proposed, and r²SCAN+rVV10, optB88-vdW and RPBE are single points on those structures. optB88-vdW is close kin to rev-vdW-DF2, so their agreement shows little. RPBE has no dispersion, so it binds large fragments too weakly, to the slab and to each other. A star marks what is adsorbed. Energies are electronic, with no zero-point energy unless they say so. PET-MAD ran with D3 dispersion. The slab is Ir96, with its lowest 64 atoms held, in a cell of 1.03 nm² by 27.5 Å, with a dipole correction. Its k-mesh is 2×2 shifted for structures and 3×3 shifted for energies, which are extrapolated from a Gaussian smearing of 0.2 eV. Each energy had a search for lower electronic states. rev-vdW-DF2's also tested for a magnet, and the other methods have spin only where it found one. Each layer is the lowest that was found with every copy whole and touching the slab, and with no atom of the slab over about 1.8 Å from its site. It has to repeat with the cell, so an order that doesn't fit is missed. Copies may not come within bonding distance, of about 1.25 single bonds, except by metal, Si or B atoms, or as bare P. Nothing here tests a layer against breaking up, or against a compound of the film.", "known_errors": ["Against 9 binding energies of H, O and small molecules on Ru, Rh and Ir, derived from measurements, the mean absolute error was 0.33 eV (29% of the mean size) in rev-vdW-DF2, 0.49 (43%) in r²SCAN+rVV10, 0.33 (29%) in optB88-vdW and 0.29 (25%) in RPBE. In rev-vdW-DF2, all of them were too strong. RPBE's error is mostly that of NH₃ and two alkanes, which it binds too weakly or not at all. In rev-vdW-DF2, 7 differences between them of over 0.2 eV (0.61 on average) were 25% off, and 100% had the right sign. So rev-vdW-DF2 missed our pass mark (0.2 eV and 25%, with differences under 50% off and 85% right in sign). Trends between faces are barely tested. No measured case had a halogen, a precursor or a large ligand, or was on Mo or a compound.", "Against the 7 densest layers seen in vacuum on Ru and Rh, the mean absolute error was 0.10 of a layer (17% of the mean size) in rev-vdW-DF2, 0.14 (23%) in r²SCAN+rVV10, 0.10 (17%) in optB88-vdW and 0.08 (14%) in RPBE. Ours end where one more molecule binds by under 30 kT, partly at assumed temperatures, and Cl's and Br's were 56% and 31% too dense in rev-vdW-DF2, though slow sticking may limit the measured ones. Against 2 measured falls of binding with coverage on Ru, the mean absolute error was 0.18 eV (41% of the mean size) in rev-vdW-DF2, 0.15 (34%) in r²SCAN+rVV10, 0.18 (40%) in optB88-vdW and 0.07 (16%) in RPBE. So rev-vdW-DF2 met our pass mark (20% in the layers, and 0.2 eV and 50% in the falls). No measured case was of a large ligand, or on Mo or a compound.", "For 42 random fragments and faces, a search twice as long from another seed differed by 0.010 eV a copy on average over 216 counts (4% of their mean change with coverage), and 0.24 at worst, where no atom of the slab had moved by over 0.8 Å. Where one had, it was 0.037 eV a copy on average over 69 counts (11% of their mean change with coverage), and 0.23 at worst.", "In 54 random cases with no spin in the narrower cells, VASP's r²SCAN+rVV10 gave the changes in a copy's mean energy with coverage within 0.011 eV of this program's on average (2.4% of their mean size), and 0.05 eV at worst."], "search": "At each count the learned potential PET-MAD began 64 to 96 relaxations, of ordered and random arrangements and of changes to the lowest. Another learned potential also ranked the lowest, with short anneals. DFT relaxed up to 4 of each count, and a lower one may exist.", "reaction": "PF3(g) → PF3*", "how_to_read": "A further copy's energy is the mean for those added since the row before. Structures have z from the clean slab's highest atom. Only the last listed copy vibrates, with everything else still, and it needn't be a typical one.", "clean_face_in_rev-vdW-DF2": {"sides_Å": [[10.91, 0.0], [-5.46, 9.45]], "repeats_of_its_smallest_cell": 16, "work_function_eV": 5.75, "highest_atoms_Å": "Ir 0.00 0.00 -2.18; Ir -1.36 2.36 -2.18; Ir -2.72 4.72 -2.18; Ir -4.09 7.09 -2.18; Ir 2.73 0.00 -2.18; Ir 1.37 2.36 -2.18; Ir 0.00 4.72 -2.18; Ir -1.36 7.09 -2.18; Ir 5.46 0.00 -2.18; Ir 4.10 2.36 -2.18; Ir 2.73 4.72 -2.18; Ir 1.37 7.09 -2.18; Ir 8.19 0.00 -2.18; Ir 6.83 2.36 -2.18; Ir 5.46 4.72 -2.18; Ir 4.10 7.09 -2.18; Ir 0.01 1.57 0.00; Ir -1.35 3.93 0.00; Ir -2.72 6.29 0.00; Ir -4.08 8.66 0.00; Ir 2.74 1.57 0.00; Ir 1.38 3.93 0.00; Ir 0.01 6.29 0.00; Ir -1.35 8.66 0.00; Ir 5.47 1.57 0.00; Ir 4.11 3.93 0.00; Ir 2.74 6.29 0.00; Ir 1.38 8.66 0.00; Ir 8.20 1.57 0.00; Ir 6.83 3.93 0.00; Ir 5.47 6.29 0.00; Ir 4.11 8.66 0.00"}, "layers": [{"copies": 1, "per_nm²": 1.0, "each_further_copy_eV": {"rev-vdW-DF2": -1.96, "r²SCAN+rVV10": -2.5, "optB88-vdW": -1.95, "RPBE": -1.33, "range": "1.17 eV, 60% of their mean size (0.55 eV without RPBE)", "signs": "agree"}, "in_rev-vdW-DF2": {"copies_by_their_bonds": {"P to 1 Ir": 1}, "bonds_to_the_slab_Å": {"P–Ir": "2.16"}, "mean_bader_charge_e": 0.16, "work_function_eV": 5.66, "largest_move_of_a_slab_atom_Å": 0.21, "the_last_copy's_wavenumbers_cm-1": "14 42 44 206 206 223 357 358 508 838 846 846", "structure_Å": "F -0.81 7.40 3.13; P -1.35 8.66 2.37; F -0.53 9.75 3.13; F -2.71 8.82 3.14"}}, {"copies": 2, "per_nm²": 1.9, "each_further_copy_eV": {"rev-vdW-DF2": -1.97, "r²SCAN+rVV10": -2.5, "optB88-vdW": -1.98, "RPBE": -1.3, "range": "1.20 eV, 62% of their mean size (0.53 eV without RPBE)", "signs": "agree"}, "mean_of_all_copies_eV": {"rev-vdW-DF2": -1.97, "r²SCAN+rVV10": -2.5, "optB88-vdW": -1.96, "RPBE": -1.32}, "in_rev-vdW-DF2": {"copies_by_their_bonds": {"P to 1 Ir": 2}, "bonds_to_the_slab_Å": {"P–Ir": "2.16"}, "to_the_nearest_other_copy_Å": "3.11", "mean_bader_charge_e": 0.15, "work_function_eV": 5.6, "largest_move_of_a_slab_atom_Å": 0.22, "the_last_copy's_wavenumbers_cm-1": "24 44 48 206 207 223 357 358 507 834 843 846", "structure_Å": "F 1.86 7.35 3.13; P 2.74 6.30 2.37; F 4.09 6.55 3.13; F 2.28 5.02 3.14; F 7.65 2.82 3.14; P 6.84 3.92 2.37; F 7.38 5.17 3.15; F 5.48 3.76 3.14"}}, {"copies": 3, "per_nm²": 2.9, "each_further_copy_eV": {"rev-vdW-DF2": -1.99, "r²SCAN+rVV10": -2.52, "optB88-vdW": -2.02, "RPBE": -1.3, "range": "1.22 eV, 62% of their mean size (0.53 eV without RPBE)", "signs": "agree"}, "mean_of_all_copies_eV": {"rev-vdW-DF2": -1.98, "r²SCAN+rVV10": -2.51, "optB88-vdW": -1.98, "RPBE": -1.31}, "in_rev-vdW-DF2": {"copies_by_their_bonds": {"P to 1 Ir": 3}, "bonds_to_the_slab_Å": {"P–Ir": "2.15 to 2.16"}, "to_the_nearest_other_copy_Å": "3.07 to 3.08", "mean_bader_charge_e": 0.15, "work_function_eV": 5.55, "largest_move_of_a_slab_atom_Å": 0.22, "the_last_copy's_wavenumbers_cm-1": "30 46 51 207 207 223 357 359 507 832 841 843", "structure_Å": "F 2.36 7.60 3.15; P 2.77 6.29 2.38; F 4.11 6.00 3.13; F 1.85 5.28 3.15; F -0.71 7.42 3.12; P -1.36 8.63 2.37; F -0.64 9.79 3.15; F -2.73 8.66 3.14; F -0.97 2.56 3.13; P 0.00 1.58 2.37; F 1.32 1.94 3.14; F -0.37 0.26 3.14"}}, {"copies": 4, "per_nm²": 3.9, "each_further_copy_eV": {"rev-vdW-DF2": -2.07, "r²SCAN+rVV10": -2.57, "optB88-vdW": -2.13, "RPBE": -1.38, "range": "1.19 eV, 58% of their mean size (0.50 eV without RPBE)", "signs": "agree"}, "mean_of_all_copies_eV": {"rev-vdW-DF2": -2.0, "r²SCAN+rVV10": -2.52, "optB88-vdW": -2.02, "RPBE": -1.33}, "in_rev-vdW-DF2": {"copies_by_their_bonds": {"P to 1 Ir": 4}, "bonds_to_the_slab_Å": {"P–Ir": "2.15"}, "to_the_nearest_other_copy_Å": "3.57", "mean_bader_charge_e": 0.15, "work_function_eV": 5.49, "largest_move_of_a_slab_atom_Å": 0.22, "the_last_copy's_wavenumbers_cm-1": "22 45 46 208 208 225 357 357 507 831 839 839", "structure_Å": "F 4.77 7.47 3.14; P 5.48 6.29 2.37; F 6.85 6.31 3.14; F 4.81 5.09 3.14; F 4.12 1.59 3.14; P 2.75 1.57 2.37; F 2.08 0.37 3.14; F 2.04 2.74 3.14; F -0.69 7.47 3.14; P 0.02 6.29 2.37; F 1.39 6.32 3.14; F -0.64 5.09 3.14; F 7.50 2.74 3.14; P 8.20 1.57 2.37; F 7.54 0.37 3.14; F 9.57 1.59 3.14"}}, {"copies": 5, "per_nm²": 4.8, "each_further_copy_eV": {"rev-vdW-DF2": -0.84, "r²SCAN+rVV10": -1.56, "optB88-vdW": -0.87, "RPBE": 0.56, "range": "2.12 eV, 221% of their mean size (0.72 eV without RPBE)", "signs": "differ, but only by RPBE's"}, "mean_of_all_copies_eV": {"rev-vdW-DF2": -1.77, "r²SCAN+rVV10": -2.33, "optB88-vdW": -1.79, "RPBE": -0.95}, "in_rev-vdW-DF2": {"copies_by_their_bonds": {"P to 1 Ir": 5}, "bonds_to_the_slab_Å": {"P–Ir": "2.16"}, "to_the_nearest_other_copy_Å": "2.50 to 2.71", "mean_bader_charge_e": 0.13, "work_function_eV": 5.53, "largest_move_of_a_slab_atom_Å": 0.25, "the_last_copy's_wavenumbers_cm-1": "71 100 104 199 206 222 359 369 506 813 832 844", "structure_Å": "F 5.72 4.88 3.14; P 5.10 6.10 2.36; F 3.62 5.94 2.88; F 5.52 7.23 3.36; F -1.06 6.81 2.91; P -1.63 8.15 2.31; F -3.07 8.04 2.93; F -1.03 9.11 3.41; F 8.31 4.28 3.18; P 9.53 3.73 2.37; F 10.67 4.36 3.23; F 9.58 2.29 3.00; F 2.00 1.24 3.37; P 2.77 2.14 2.34; F 2.18 3.52 2.83; F 4.15 2.26 3.08; F 1.42 7.82 3.38; P 1.90 8.91 2.34; F 1.43 10.20 3.11; F 3.41 8.95 2.82"}}, {"copies": 6, "per_nm²": 5.8, "each_further_copy_eV": {"rev-vdW-DF2": -0.5, "r²SCAN+rVV10": -1.32, "optB88-vdW": -0.57, "RPBE": 1.17, "range": "2.49 eV, 280% of their mean size (0.82 eV without RPBE)", "signs": "differ, but only by RPBE's"}, "mean_of_all_copies_eV": {"rev-vdW-DF2": -1.56, "r²SCAN+rVV10": -2.16, "optB88-vdW": -1.58, "RPBE": -0.6}, "in_rev-vdW-DF2": {"copies_by_their_bonds": {"P to 1 Ir": 6}, "bonds_to_the_slab_Å": {"P–Ir": "2.16 to 2.17"}, "to_the_nearest_other_copy_Å": "2.53", "mean_bader_charge_e": 0.12, "work_function_eV": 5.53, "largest_move_of_a_slab_atom_Å": 0.25, "the_last_copy's_wavenumbers_cm-1": "117 138 164 198 209 223 380 387 516 811 843 850", "structure_Å": "F 2.74 5.63 3.43; P 3.08 6.71 2.34; F 4.51 7.06 2.88; F 2.34 7.92 3.00; F 0.59 1.90 3.43; P -0.51 1.66 2.34; F -1.53 2.72 2.88; F -1.19 0.41 3.00; F 7.11 3.64 3.50; P 6.47 4.45 2.32; F 6.79 5.86 2.91; F 4.98 4.37 2.84; F 5.25 -0.34 2.87; P 5.66 1.07 2.33; F 7.08 1.11 2.99; F 4.89 1.91 3.42; F 2.68 0.60 2.84; P 2.00 -0.74 2.33; F 3.07 -1.72 2.92; F 0.98 -0.89 3.50; F -1.63 5.29 2.92; P -0.25 5.73 2.33; F 0.13 6.69 3.50; F 0.57 4.48 2.84"}}, {"copies": 7, "per_nm²": 6.8, "each_further_copy_eV": {"rev-vdW-DF2": 0.82, "r²SCAN+rVV10": -0.12, "optB88-vdW": 0.75, "RPBE": 2.82, "range": "2.94 eV, 261% of their mean size (0.94 eV without RPBE)", "signs": "differ"}, "mean_of_all_copies_eV": {"rev-vdW-DF2": -1.22, "r²SCAN+rVV10": -1.87, "optB88-vdW": -1.25, "RPBE": -0.11}, "in_rev-vdW-DF2": {"copies_by_their_bonds": {"P to 1 Ir": 7}, "bonds_to_the_slab_Å": {"P–Ir": "2.17"}, "to_the_nearest_other_copy_Å": "2.42 to 2.46", "mean_bader_charge_e": 0.12, "work_function_eV": 5.51, "largest_move_of_a_slab_atom_Å": 0.3, "the_last_copy's_wavenumbers_cm-1": "175 176 197 203 203 212 416 416 538 877 878 878", "structure_Å": "F 0.69 7.35 3.34; P 0.67 6.15 2.36; F 2.14 5.66 2.64; F 0.04 5.13 3.37; F 2.95 1.43 3.54; P 2.08 1.76 2.28; F 1.63 3.19 2.76; F 0.82 1.00 2.80; F -3.22 8.45 2.66; P -2.91 6.93 2.37; F -1.71 6.89 3.38; F -3.96 6.35 3.36; F 6.07 4.08 2.75; P 4.61 4.41 2.28; F 3.89 3.82 3.54; F 4.59 5.88 2.80; F 6.93 0.18 2.80; P 5.64 0.89 2.29; F 4.63 -0.21 2.76; F 5.49 1.82 3.55; F 7.96 2.41 2.64; P 9.11 3.44 2.36; F 10.15 2.82 3.34; F 8.55 4.49 3.37; F 3.08 7.81 3.26; P 4.11 8.66 2.45; F 3.89 9.97 3.26; F 5.36 8.19 3.26"}}, {"copies": 8, "per_nm²": 7.8, "each_further_copy_eV": {"rev-vdW-DF2": 7.19, "r²SCAN+rVV10": 6.95, "optB88-vdW": 6.84, "RPBE": 8.42, "range": "1.58 eV, 21% of their mean size (0.35 eV without RPBE)", "signs": "agree"}, "mean_of_all_copies_eV": {"rev-vdW-DF2": -0.17, "r²SCAN+rVV10": -0.77, "optB88-vdW": -0.24, "RPBE": 0.96}, "in_rev-vdW-DF2": {"copies_by_their_bonds": {"P to 1 Ir": 8}, "bonds_to_the_slab_Å": {"P–Ir": "2.12 to 2.25"}, "to_the_nearest_other_copy_Å": "2.23", "mean_bader_charge_e": 0.12, "work_function_eV": 5.81, "largest_move_of_a_slab_atom_Å": 0.8, "the_last_copy's_wavenumbers_cm-1": "181 182 201 203 239 258 433 445 525 822 843 852", "structure_Å": "F 0.18 6.04 3.30; P -0.26 6.84 2.04; F -1.72 7.01 2.53; F 0.35 8.17 2.54; F 7.00 3.68 3.30; P 6.55 4.48 2.04; F 5.10 4.64 2.53; F 7.16 5.81 2.53; F 2.91 1.31 3.30; P 2.46 2.11 2.04; F 1.01 2.27 2.53; F 3.07 3.44 2.54; F 9.74 -1.06 3.30; P 9.29 -0.26 2.04; F 7.83 -0.09 2.54; F 9.90 1.07 2.54; F 9.00 4.95 3.87; P 9.66 3.80 3.02; F 9.01 2.64 3.86; F 10.97 3.78 3.87; F 4.90 2.59 3.88; P 5.57 1.44 3.03; F 4.92 0.28 3.86; F 6.88 1.42 3.88; F 6.27 9.68 3.89; P 6.93 8.53 3.04; F 6.29 7.37 3.88; F 8.25 8.50 3.89; F 2.18 7.31 3.89; P 2.84 6.16 3.04; F 2.19 5.01 3.88; F 4.15 6.14 3.89"}}], "denser_layers": "The search stopped once further copies bound over 3.5 eV more weakly than a lone one on PET-MAD. Beyond 7 in the cell further copies are unbound against PF3(g) in every method, so those rows are forced packings. A real layer may saturate well before that.", "lower_structures": ["In rev-vdW-DF2, with 8 in the cell, a start in which a copy rose out of contact with the slab ended 7.52 eV a cell lower, so that layer is at best metastable."], "whether_the_methods_agree_on_further_copies": {"margin_eV": 0.05, "on_each_member's_sign": {"agree": 5, "disagree": 3}, "on_each_pair's_order": {"agree": 24, "disagree": 0, "too_close_to_tell": 4}}, "at_equilibrium": {"about": "Which of these counts, or none, has the lowest free energy under 10 Pa of PF3 as an ideal gas. Every copy is given the last one's harmonic vibrations, or the nearest row's where that copy isn't bound as most are, with modes under 50 cm⁻¹ raised to that. The entropy of their arrangement is left out, so it's rough, and it says nothing of how fast the layer forms, or of whether it reacts instead.", "°C": [200, 300, 400], "copies": {"rev-vdW-DF2": [4, 4, 4], "r²SCAN+rVV10": [4, 4, 4], "optB88-vdW": [4, 4, 4], "RPBE": [4, 0, 0]}, "the_next_lowest_in_rev-vdW-DF2": ["3, at +0.77 eV a cell", "3, at +0.52 eV a cell", "3, at +0.27 eV a cell"]}, "run_times": ["a search for a fragment's layers with the learned potential PET-MAD (128 atoms): 2,328 s on 16 vCPUs (AMD EPYC).", "anneals by molecular dynamics, and relaxations with a learned potential, and not DFT, 8 runs (100 to 128 atoms): 63 to 124 s each on one shared H100.", "relaxations with a learned potential, and not DFT, 8 runs (100 to 128 atoms): 1 to 3 s each on one shared H100.", "rev-vdW-DF2 relaxation of a slab in our DFT code, 33 runs (96 to 128 atoms): 57 to 719 s each on 16 vCPUs (AMD EPYC).", "rev-vdW-DF2 single point on a slab in our DFT code, with a search for lower electronic states, 10 runs (96 to 128 atoms): 30 to 818 s each on 16 vCPUs (AMD EPYC).", "r²SCAN+rVV10 single point on a slab in our DFT code, with a search for lower electronic states, 9 runs (96 to 128 atoms): 200 to 295 s each on 16 vCPUs (AMD EPYC).", "optB88-vdW single point on a slab in our DFT code, with a search for lower electronic states, 9 runs (96 to 128 atoms): 52 to 108 s each on 16 vCPUs (AMD EPYC).", "RPBE single point on a slab in our DFT code, with a search for lower electronic states, 9 runs (96 to 128 atoms): 39 to 76 s each on 16 vCPUs (AMD EPYC).", "rev-vdW-DF2 force constants of an adsorbate by finite differences in our DFT code, 8 runs (100 to 128 atoms): 460 to 655 s each on 16 vCPUs (AMD EPYC)."]}